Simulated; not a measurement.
{"formula": "TbYCr2O8", "space_group": "F222", "property": "magnetic ground state among collinear orders", "method": {"name": "r²SCAN+U (U = 1 eV on Cr)", "program": "our DFT code", "known_error": "On oxides and halides with a U in our tests, it told rightly whether a magnet has a net moment or is an antiferromagnet in 158 of 184, missed measured ordered moments by 0.3 μB on average, and gave an order to 10 of 11 that really have none. Its competing phases and elements may have used any of our builds. Put on one zero, their energies agreed within 0.13 meV per atom in nine of ten, but about one magnetic run in fifty ended in another state."}, "notes": ["The moments are spins alone, and a site's is that within a sphere whose radius is about 0.4 of its atom's shortest bond.", "A label such as Cr1 counts that element's sites, in the structure's order.", "Tb is calculated as trivalent, with its 4f electrons held in the core, so their moment and levels are left out. Its PAW file is pslibrary's, regenerated with an added f projector that was set by agreement with VASP.", "Tb's filled 4f level can really lie above the anions' bands, and narrow the gap greatly.", "With a U, an order of the d orbitals can distort a crystal far more than it really does."], "caution": "Some of these results are doubtful; see the notes after them.", "values": {"magnetic_order_without_4f_moments": "ferromagnetic", "kind_of_order_is_decided_in_this_method": true, "net_moment_without_4f_moments_μB_per_formula_unit": 2.0, "magnetisation_without_4f_moments_T": 0.15, "site_moments_without_4f_moments_μB": {"Cr1": 0.8, "Cr2": 0.8}, "list_of_orders": [{"order": "parallel spins", "energy_meV_per_magnetic_atom": 0}, {"order": "spins opposed in 1/4 of the Cr1–Cr2 pairs at 3.89 Å and half of the Cr1–Cr1 pairs at 5.93 Å", "energy_meV_per_magnetic_atom": 4.6}, {"order": "spins opposed in half of the Cr1–Cr2 pairs at 3.89 Å and half of the Cr1–Cr1 pairs at 5.93 Å", "energy_meV_per_magnetic_atom": 7.7}, {"order": "spins opposed in all of the Cr1–Cr2 pairs at 3.89 Å and none of the Cr1–Cr1 pairs at 5.93 Å", "energy_meV_per_magnetic_atom": 14.6}]}, "structure": {"cell": {"a": 6.25, "b": 10.078, "c": 10.081}, "sites": [["Tb", "4a", 0, 0, 0], ["Y", "4d", 0.25, 0.25, 0.75], ["Cr", "4b", 0, 0, 0.5], ["Cr", "4c", 0.25, 0.25, 0.25], ["O", "16k", 0.0762, 0.1564, 0.1614], ["O", "16k", 0.1733, 0.0889, 0.5939]], "relaxed_in": "r²SCAN+U (U = 1 eV on Cr)", "starting_structure": "a calculated one from the Alexandria database"}, "ground_state": {"method": "r²SCAN+U", "program": "our DFT code", "energy_above_hull_meV_per_atom": 0}, "notes_on_the_results": {"notes": ["By their coarse meshes of k-points, the list's energies can be several meV off.", "The crystal's structure is within 0.1 Å of space group I-4m2.", "The crystal's relaxation began in space group I-4m2 with 12 atoms in the primitive cell, and didn't keep that symmetry.", "This is the lowest state found from 13 collinear starts. The list's distances and energies, per Cr, are from rougher runs with fewer k-points, on the structure relaxed from parallel spins. With the two compared states relaxed and with the full k-points, the best other state lies 4.6 meV per Cr higher. The list leaves out further states, from +8.4 up.", "The electrons with a U may settle in several states, and this is the lowest that a search found in this cell. The orbitals with a U have less symmetry than the starting structure, and the atoms were free to follow. A run that starts from free atoms' orbitals, with high parallel spins, ends instead in a metal. That lies 5 meV per atom above the lowest state that a search of the orbitals finds, with both on a starting guess that a learned potential had relaxed and DFT hadn't.", "In our tests on oxides of tetravalent or pentavalent Cr, so narrow a gap in r²SCAN with a U was typically a quarter of HSE06's. So it may be several times too narrow, though the only one that we could set against measurement was too wide."]}}